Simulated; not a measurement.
{"formula": "MnTiTaO6", "space_group": "P4_2nm", "property": "electronic permittivity and Born charges", "method": {"name": "HSE06 perturbation theory, with the ions held, on the structure from r²SCAN+U (U = 1.7 eV on Mn and 1.4 eV on Ti), in its magnetic order and averaged over that order's domains", "program": "dft", "known_error": "In our tests of HSE06 on 15 magnetic insulators, beside four in which it gave no value or didn't finish, the electronic permittivity was typically 6% from the measured one, and no crystal's mean error was much over 10%, except in two compounds of Eu, whose values were 20 and 51% too high."}, "notes": ["The indices and the reflectance, at normal incidence, hold well below the gap and above the vibrations, and the polarisability is by Clausius and Mossotti's relation. A single permittivity is a mean over directions, and the single index and the reflectance follow from the mean electronic permittivity. The principal indices are listed lowest first, and the birefringence is their spread.", "Tensors have x along a and y in the plane of a and b, and a Born tensor is that of the atom at its site's listed position, with a row for each direction of the field. An element's sites are numbered in the structure's order.", "The values leave out spin–orbit coupling.", "The remaining notes are on the crystal's structure and ground state.", "In our tests on oxides, the gap in r²SCAN with a U missed measured ones by 0.5 eV on average, and was about as often too wide as too narrow.", "r²SCAN+U can choose the wrong magnetic order, or give one to a crystal that really has none."], "caution": "Some of these results are doubtful; see the notes after them.", "values": {"electronic_permittivity": 5.48, "refractive_index": 2.34, "principal_refractive_indices": [2.24, 2.24, 2.527], "birefringence": 0.287, "reflectance_below_the_gap": 0.161, "electronic_polarisability_Å3_per_formula_unit": 14.1, "electronic_permittivity_tensor": [[5.02, 0, 0], [0, 5.02, 0], [0, 0, 6.39]], "born_charges_e": [{"site": "Mn", "mean": 3.62, "tensor": [[3.24, -0.27, 0], [-0.27, 3.24, 0], [0, 0, 4.39]]}, {"site": "Ti", "mean": 5.98, "tensor": [[5.37, -0.88, 0], [-0.88, 5.37, 0], [0, 0, 7.21]]}, {"site": "Ta", "mean": 7.2, "tensor": [[6.49, -1.25, 0], [-1.25, 6.49, 0], [0, 0, 8.62]]}, {"site": "O1", "mean": -2.75, "tensor": [[-2.14, -0.88, 0.01], [-0.88, -2.14, 0.01], [0.04, 0.04, -3.96]]}, {"site": "O2", "mean": -2.87, "tensor": [[-2.82, -1.59, 0.17], [-1.59, -2.82, 0.17], [0.25, 0.25, -2.99]]}, {"site": "O3", "mean": -2.78, "tensor": [[-2.59, -1.38, -0.34], [-1.38, -2.59, -0.34], [-0.39, -0.39, -3.16]]}]}, "structure": {"cell": {"a": 4.7, "c": 8.914}, "sites": [["Mn", "2a", 0, 0, 0], ["Ti", "2a", 0, 0, 0.3334], ["Ta", "2a", 0, 0, 0.6651], ["O", "4c", 0.1872, 0.1872, 0.4961], ["O", "4c", 0.1947, 0.1947, 0.1652], ["O", "4c", 0.1962, 0.1962, 0.8322]], "relaxed_in": "r²SCAN+U (U = 1.7 eV on Mn and 1.4 eV on Ti)", "starting_structure": "a calculated one from the Alexandria database"}, "ground_state": {"method": "r²SCAN+U", "program": "dft", "energy_above_hull_meV_per_atom": 15, "magnetic_order": "antiferromagnetic"}, "notes_on_the_results": {"notes": ["Where the gap without exact exchange is narrow or closed, as it is here, HSE06's electronic permittivity can be far off.", "The structure's stability wasn't tested in HSE06. In r²SCAN+U a vibration at Γ is imaginary, at 71i cm⁻¹."]}, "run_times": {"this_property": ["HSE06 single point (36 atoms, 24 k-points, spin-polarised): 9.7 min on 16 vCPUs (AMD EPYC).", "HSE06 DFPT permittivity and Born charges with their ground state (36 atoms, 24 k-points, further k-points of its own for the field's response, spin-polarised): 9.7 min on 32 vCPUs (AMD EPYC).", "Together these used 7.8 vCPU-hours."]}}